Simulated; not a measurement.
{"material": "A free film of monoclinic (P2₁/c) ZrO2 with (001) faces, 6 layers of cations thick, at -1.5% biaxial strain, bare", "series": ["A free film of monoclinic (P2₁/c) ZrO2 with (001) faces, 6 layers of cations thick, bare. What changes is the strain.", "A free film of a compound in the phase monoclinic (P2₁/c) with (001) faces, 6 layers of cations thick, at -1.5% biaxial strain, bare. What changes is the compound.", "A free film of ZrO2 with faces that come from the fluorite cube's {100}, 6 layers of cations thick, at -1.5% biaxial strain, bare. What changes is the phase and its face."], "method": "Plane-wave PAW DFT in VASP 6.6.1, with static nuclei and a 600 eV cutoff, on a neutral periodic film of Zr12O24 with 14 Å of vacuum and a dipole correction. It was cut from the crystal's r²SCAN+rVV10 structure (indexed on a cell of 5.130, 5.234 and 5.291 Å at 90.0°, 99.1° and 90.0°), with a face of 5.053 × 5.155 Å at 90.0°. Energies are on a 2×2 k-mesh that is shifted off Γ. Levels are on a 2×2 one with Γ, which can miss a band's edge, and so are HSE06's energies, as differences from r²SCAN+rVV10's. One-shot HSE06 is HSE06's energy and levels on r²SCAN+rVV10's orbitals, without self-consistency. There is no vibrational energy, substrate or electrode. The learned potential PET-MAD, with an electrostatic term of ours, relaxed 177 arrangements of a face on 1 cut between the layers of cations, with the inside held, and then 10 whole films. It also relaxed 5 starts made from the forms that like films take at another thickness or strain, in a smaller cell or in a like compound. With steps from PET-MAD, r²SCAN+rVV10 relaxed 1 structure. No larger cell was searched, and no other phase unless this film or a like one fell into it. Every atom was free, with no symmetry. The other functionals' values are single points on that structure and on its crystal's. By our own marks, a film keeps its phase if at most a twentieth of its middle layers' bonds break, as few are new, and as vectors they lie within 0.42 Å of the crystal's on average. A bond that moves by over 1.2 Å counts as broken.", "known_errors": ["r²SCAN+rVV10's bare surface energies, as means over Wulff shapes, against 17 measured on oxides, nearly all by calorimetry on powders: 28% off on average (our mark is 25%), and 7 are too large in size; the changes between them are 79% off (mark 50%), and 37 of 49 go the right way. This missed our marks. The measurements disagree too: monoclinic ZrO2 has 3.45 J/m² by its heat of solution (Radha et al., 2009), and 1.93 by that of adsorbing water (Drazin and Castro, 2015).", "r²SCAN+rVV10's shifts of the outer atoms, against 18 from diffraction on TiO2, Al2O3, MgO and ZnO: 64% off on average (our mark is 40%), and 12 are too large in size; 16 of 18 have the right sign. This missed our marks.", "The crystals' ionisation energies in HSE06, one-shot or self-consistent, against 9 from photoemission on oxides and GaN: 7% off on average (our mark is 10%), and 3 are too large in size; the changes between them are 71% off (mark 50%), and 24 of 27 go the right way. This missed our marks.", "A search with twice the effort, from another seed, found a lower form, by over 0.02 J/m², in 0 of 40 bare films that keep their phase. The largest gain was 0.00 J/m², or 0% of their mean surface energy.", "The records give the forms so found, but a film with no such start may have missed as much.", "In PBEsol, Quantum ESPRESSO's energies for each area differ from VASP's by 1.1% on average, in 82 of our bare films.", "On average over the 319 of our bare ZrO2 films that had both, one-shot HSE06 differs from self-consistent HSE06 by 0.2% in the energy for each area, +0.05 eV (+0.6%) in the ionisation energy and +0.12 eV (+2.4%) in the gap."], "thickness_at_the_crystal's_density_nm": 1.59, "r²SCAN+rVV10_phase": "Of the 42 bonds that its middle has as cut, it has broken 0, and it has made 0 new. As vectors they lie 0.17 Å from the crystal's. The coordination there is 6.4. So it keeps its phase.", "energies": {"about": "The film's energy over that of its crystal under the same strain, for the area of its two faces, so it's their mean.", "surface_energy_J_per_m2": {"r²SCAN+rVV10": 1.755, "r²SCAN": 1.51, "PBEsol": 1.491, "LDA": 1.796, "one-shot HSE06": 1.416, "HSE06": 1.417, "spread_as_percent_of_the_main_value": 22}, "the_compound's_usual_phase": "monoclinic (P2₁/c)", "the_film's_energy_over_that_phase's_crystal_meV_per_cation": {"r²SCAN+rVV10": 496.4, "r²SCAN": 433.8, "PBEsol": 417.8, "LDA": 484.3, "one-shot HSE06": 398.2, "HSE06": 398.8}, "its_own_crystal's_part_of_that_meV_per_cation": {"r²SCAN+rVV10": 21.0, "r²SCAN": 24.6, "PBEsol": 13.8, "LDA": -2.4, "one-shot HSE06": 14.6, "HSE06": 14.9}}, "r²SCAN+rVV10_stress": {"about": "The film's stress beyond its crystal's, as the mean of its two faces. It's positive where a face would shrink, and x is along the cell's first axis.", "surface_stress_N_per_m": {"xx": 3.27, "yy": 5.91, "xy": 5.25}, "the_crystal's_own_GPa": {"xx": -6.18, "yy": -6.64, "xy": 0.0}}, "levels_eV": {"the_top's_vacuum_over_the_bottom's": {"r²SCAN+rVV10": 0.0, "r²SCAN": 0.0, "PBEsol": 0.0, "LDA": 0.0, "HSE06": 0.0}, "about_the_edges": "Against the vacuum beside each face. The film's own edges are its last filled and first empty levels, wherever in the film they lie. The crystal's edges are those of the bulk, placed by the mean potential at the middle layers' cations, so they leave out surface states and confinement.", "the_film's_own_edges": {"r²SCAN+rVV10": {"top": {"ionisation_energy": 7.49, "electron_affinity": 3.47}, "bottom": {"ionisation_energy": 7.49, "electron_affinity": 3.47}, "gap": 4.02}, "one-shot HSE06": {"top": {"ionisation_energy": 8.25, "electron_affinity": 3.03}, "bottom": {"ionisation_energy": 8.25, "electron_affinity": 3.03}, "gap": 5.22}, "HSE06": {"top": {"ionisation_energy": 8.21, "electron_affinity": 3.1}, "bottom": {"ionisation_energy": 8.2, "electron_affinity": 3.1}, "gap": 5.1}}, "the_crystal's_edges": {"r²SCAN+rVV10": {"top": {"ionisation_energy": 7.77, "electron_affinity": 3.59}, "bottom": {"ionisation_energy": 7.77, "electron_affinity": 3.59}, "gap": 4.18}, "one-shot HSE06": {"top": {"ionisation_energy": 8.51, "electron_affinity": 3.16}, "bottom": {"ionisation_energy": 8.5, "electron_affinity": 3.16}, "gap": 5.35}, "HSE06": {"top": {"ionisation_energy": 8.49, "electron_affinity": 3.23}, "bottom": {"ionisation_energy": 8.49, "electron_affinity": 3.23}, "gap": 5.26}}}, "r²SCAN+rVV10_structure": {"about": "Coordinations are Hoppe's effective ones, with their weighted bond lengths. An anion's charge is Bader's, with its hydrogens'. A face's anions are those down to 1.2 Å under its outer layer of cations.", "space_group_within_0.05_A": "P-1", "its_cut_leaves_two_like_faces": true, "the_crystal": {"coordination": 6.7, "bond_A": 2.129, "bader_charge_e": 2.67, "anions": ["4 O on 3 cations at 2.08 Å, -1.31 e", "4 O on 4 cations at 2.20 Å, -1.36 e"]}, "layers_of_cations_from_the_top": {"coordination": [4.8, 6.1, 6.4, 6.4, 6.1, 4.8], "bond_A": [2.057, 2.116, 2.124, 2.124, 2.116, 2.057], "bader_charge_e": [2.6, 2.67, 2.67, 2.67, 2.67, 2.6]}, "spacings_between_them_A": [2.689, 2.682, 2.678, 2.683, 2.69], "their_changes_from_the_crystal's_percent": [1.3, 1.0, 0.9, 1.0, 1.3], "each_face's_anions_and_any_foreign_ones_inside": {"top": ["2 O on 2 cations at 2.03 Å, -1.27 e", "1 O on 3 cations at 2.07 Å, -1.29 e", "1 O on 4 cations at 2.24 Å, -1.37 e"], "bottom": ["2 O on 2 cations at 2.03 Å, -1.27 e", "1 O on 3 cations at 2.07 Å, -1.29 e", "1 O on 4 cations at 2.24 Å, -1.37 e"]}, "cell_A": [[5.053, 0.0, 0.0], [0.0, 5.155, 0.0], [0.0, 0.0, 29.5]], "fractional_positions": {"O": "0.4317 0.7171 0.7621; 0.9706 0.2087 0.7538; 0.9194 0.7183 0.7031; 0.5072 0.2553 0.6923; 0.4424 0.7625 0.6733; 0.0375 0.3002 0.6602; 0.9743 0.7978 0.6130; 0.5849 0.2508 0.5979; 0.5029 0.7439 0.5842; 0.1141 0.1998 0.5683; 0.0487 0.6993 0.5227; 0.6629 0.2465 0.5062; 0.5781 0.7537 0.4938; 0.1923 0.3009 0.4773; 0.1268 0.8004 0.4317; 0.7380 0.2563 0.4158; 0.6559 0.7495 0.4021; 0.2666 0.2025 0.3870; 0.2033 0.7002 0.3398; 0.7984 0.2380 0.3267; 0.7337 0.7453 0.3077; 0.3213 0.2822 0.2969; 0.2704 0.7918 0.2462; 0.8093 0.2834 0.2379", "Zr": "0.6742 0.9640 0.7310; 0.2033 0.4723 0.7240; 0.7284 0.5395 0.6420; 0.2791 0.0411 0.6306; 0.8024 0.9583 0.5517; 0.3599 0.4590 0.5391; 0.8811 0.5411 0.4609; 0.4386 0.0419 0.4483; 0.9616 0.9593 0.3694; 0.5122 0.4609 0.3580; 0.0376 0.5283 0.2760; 0.5668 0.0365 0.2690"}}, "run_times": ["a crystal's r²SCAN+rVV10 relaxation in VASP, with steps from PET-MAD, 11 runs (12 to 24 atoms): 274 to 1,537 s each on 16 vCPUs (AMD EPYC, Intel Xeon).", "a search of the faces with the learned potential PET-MAD, 2 runs (36 atoms): 87 to 115 s each on 16 vCPUs (Intel Xeon).", "a film's r²SCAN+rVV10 relaxation in VASP, with steps from PET-MAD (36 atoms): 539 s on 16 vCPUs (Intel Xeon).", "relaxations with the learned potential PET-MAD (36 atoms): 73 s on 8 vCPUs (AMD EPYC).", "a film's single points in VASP, in r²SCAN+rVV10, r²SCAN, PBEsol and the LDA, with Bader's charges by critic2 (36 atoms): 684 s on 16 vCPUs (AMD EPYC).", "a film's one-shot HSE06 single point in VASP, after one in r²SCAN+rVV10 (36 atoms): 509 s on 16 vCPUs (AMD EPYC).", "a film's HSE06 single point in VASP, after one in r²SCAN+rVV10 (36 atoms): 1,337 s on 32 vCPUs (Intel Xeon).", "a crystal's single points in VASP, in r²SCAN+rVV10, r²SCAN, PBEsol and the LDA, with Bader's charges by critic2, 2 runs (12 atoms): 157 to 226 s each on 8 vCPUs (AMD EPYC, Intel Xeon).", "a crystal's one-shot HSE06 single point in VASP, after one in r²SCAN+rVV10, 3 runs (12 atoms): 106 to 197 s each on 8 vCPUs (AMD EPYC, Intel Xeon).", "a crystal's HSE06 single point in VASP, after one in r²SCAN+rVV10, 2 runs (12 atoms): 560 to 645 s each on 16 vCPUs (AMD EPYC, Intel Xeon).", "a crystal's single points in VASP, in r²SCAN+rVV10, r²SCAN, PBEsol and the LDA, with Bader's charges by critic2 (12 atoms): 179 s on 16 vCPUs (AMD EPYC).", "a crystal's HSE06 single point in VASP, after one in r²SCAN+rVV10 (12 atoms): 1,148 s on 32 vCPUs (AMD EPYC).", "a crystal's r²SCAN+rVV10 relaxation in VASP, with steps from PET-MAD, 2 runs (12 atoms): 330 to 446 s each on 8 vCPUs (Intel Xeon)."]}